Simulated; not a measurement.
{"material": "amorphous La₀.₈Zr₀.₂O₁.₆ on Si₃Ge", "family": "amorphous insulators on silicon, germanium and other cubic channels", "design": {"channel": "Si3Ge", "host": "La", "guest": "Zr", "share": 0.2, "nitrogen": 0}, "what": "one cell of amorphous La₀.₈Zr₀.₂O₁.₆", "formula": "La28Zr7O56", "method": "Quenched from the melt with the learned potential PET-MAD, which also gave the vibrations, and relaxed with its cell in r²SCAN (our DFT code). The gap with vibrations is from one snapshot, so its difference from the gap at rest is noisy. A gap is at Γ. It passes over one filled level for every 20 anions, and up to as many empty ones that are spread over fewer than ten atoms. The optical permittivity is from r²SCAN in VASP.", "check_against_measurements": {"summary": "This method failed its check, against internal photoemission from one group on 12 channels and photoemission from seven groups on silicon. Between channels, a change in the insulator's conduction edge over the channel's valence edge was 0.68 eV off (root mean square), where 0.5 was allowed and predicting no change gives 0.70. A change of insulator was 0.69 eV off for electrons, against 0.64, and 0.87 for holes, against 0.92. Without silica, both were about twice as far off as predicting no change. Against internal photoemission, the conduction edges of insulators other than silica lay 0.5 eV too low on silicon, on average, and 0.5 eV too high on germanium. Barriers for holes were 0.7 eV too high on average, and Al₂O₃'s and HfO₂'s on silicon 0.9 to 2.3 eV too high. Nine of the alloy channels weren't compared, SiGe among them. The channel's gap, which the barrier for electrons subtracts, is unchecked, as are the density, the permittivity and the bonds.", "properties": {}}, "caveats": ["By our own rule, a cell is partly crystallised if its cations' strongest Bragg peak is over half a perfect crystal's. Glassy ones have 0.15 to 0.4 of it, and some lie between.", "The hybrid's gaps of these glasses can miss those of real films by about 2 eV either way. Silica's is 9.9 eV against a measured 8.9 (Afanas'ev and Stesmans, 2000)."], "quench_ps": 14.1, "partly_crystallised": false, "density_g_cm3": 5.968, "optical_permittivity_zz": 4.228, "gap_ev": {"r2scan": 3.905, "hse06": 4.897, "dielectric_dependent_pbe0": 5.522, "dielectric_dependent_pbe0_with_vibrations": 5.438}, "cations": {"La": {"anions_around": 6.393, "median_bond_angstrom": 2.454}, "Zr": {"anions_around": 5.714, "median_bond_angstrom": 2.092}}, "largest_force_left_ev_angstrom": 0.033, "structure_from_learned_potential": {"lattice_angstrom": [[11.445, 0.0, 0.0], [0.0, 11.445, 0.0], [0.0, 0.0, 11.445]], "sites_fractional": [["O", 0.9808, 0.9909, 0.3806], ["La", 0.0713, 0.0997, 0.7641], ["O", 0.6087, 0.4879, 0.9331], ["O", 0.0937, 0.7566, 0.3881], ["La", 0.7125, 0.6418, 0.5205], ["Zr", 0.5229, 0.6241, 0.282], ["O", 0.3576, 0.3831, 0.4877], ["O", 0.5703, 0.5258, 0.4163], ["La", 0.0211, 0.1112, 0.1931], ["O", 0.7373, 0.3121, 0.1077], ["La", 0.8784, 0.6222, 0.7852], ["La", 0.533, 0.3662, 0.1064], ["O", 0.0708, 0.6268, 0.8703], ["O", 0.9805, 0.6938, 0.6143], ["Zr", 0.8622, 0.359, 0.6342], ["La", 0.1671, 0.9618, 0.4386], ["O", 0.8814, 0.6098, 0.3863], ["La", 0.5533, 0.7945, 0.7716], ["O", 0.1676, 0.2257, 0.3178], ["O", 0.3735, 0.4158, 0.866], ["O", 0.8564, 0.5279, 0.9715], ["O", 0.8662, 0.2153, 0.286], ["La", 0.5496, 0.3237, 0.4877], ["O", 0.7622, 0.3254, 0.4834], ["O", 0.1879, 0.5614, 0.0585], ["La", 0.3665, 0.1424, 0.272], ["La", 0.5787, 0.9288, 0.4862], ["O", 0.9895, 0.4269, 0.5169], ["O", 0.8522, 0.1159, 0.8701], ["Zr", 0.0095, 0.6257, 0.0467], ["O", 0.4202, 0.5399, 0.1664], ["La", 0.6562, 0.1037, 0.787], ["La", 0.8871, 0.8843, 0.6245], ["O", 0.9483, 0.1982, 0.6233], ["La", 0.1649, 0.3917, 0.1779], ["O", 0.5347, 0.2735, 0.2844], ["O", 0.7452, 0.7584, 0.711], ["La", 0.3408, 0.2105, 0.9234], ["O", 0.7298, 0.0201, 0.6147], ["O", 0.7155, 0.309, 0.7522], ["O", 0.3308, 0.2773, 0.1144], ["O", 0.1622, 0.5158, 0.361], ["Zr", 0.3643, 0.0829, 0.6521], ["La", 0.1621, 0.4536, 0.7986], ["O", 0.5304, 0.4726, 0.6528], ["O", 0.4659, 0.2188, 0.6943], ["O", 0.7772, 0.8324, 0.4553], ["O", 0.1631, 0.2622, 0.8384], ["O", 0.0544, 0.031, 0.9994], ["La", 0.5449, 0.8769, 0.0904], ["O", 0.0731, 0.7766, 0.1171], ["La", 0.8724, 0.3094, 0.9493], ["La", 0.8342, 0.4153, 0.2811], ["O", 0.8378, 0.984, 0.1643], ["O", 0.3841, 0.6907, 0.3694], ["O", 0.3841, 0.0334, 0.4742], ["O", 0.5424, 0.245, 0.9239], ["O", 0.5352, 0.738, 0.5747], ["O", 0.4873, 0.0622, 0.1343], ["La", 0.8902, 0.8124, 0.2882], ["La", 0.226, 0.6812, 0.2471], ["O", 0.1034, 0.9237, 0.622], ["O", 0.5801, 0.7087, 0.9745], ["La", 0.8668, 0.9302, 0.9655], ["La", 0.1532, 0.759, 0.7273], ["La", 0.6901, 0.1307, 0.1923], ["La", 0.2062, 0.915, 0.0339], ["O", 0.2823, 0.0348, 0.812], ["La", 0.3871, 0.5826, 0.5547], ["O", 0.5015, 0.9702, 0.6837], ["O", 0.0208, 0.2876, 0.0874], ["O", 0.2052, 0.1427, 0.5946], ["La", 0.1697, 0.3214, 0.4948], ["O", 0.9857, 0.5197, 0.1792], ["O", 0.2138, 0.9926, 0.2172], ["Zr", 0.7109, 0.6068, 0.0385], ["O", 0.8391, 0.7302, 0.0698], ["O", 0.1836, 0.566, 0.6188], ["O", 0.789, 0.5189, 0.648], ["O", 0.6537, 0.0807, 0.3793], ["O", 0.3526, 0.7021, 0.7889], ["La", 0.383, 0.6073, 0.9684], ["O", 0.6122, 0.7718, 0.2531], ["La", 0.837, 0.1243, 0.4635], ["O", 0.9615, 0.4117, 0.7792], ["O", 0.9775, 0.8488, 0.8139], ["Zr", 0.0383, 0.5961, 0.4735], ["O", 0.3581, 0.7836, 0.0846], ["O", 0.668, 0.5328, 0.1876], ["Zr", 0.5537, 0.3839, 0.7999], ["O", 0.6512, 0.9426, 0.9193]]}, "structure_after_r2scan": {"lattice_angstrom": [[10.895, -0.178, 0.224], [-0.178, 11.724, -0.069], [0.224, -0.069, 11.822]], "sites_fractional": [["O", 0.97, 0.995, 0.3752], ["La", 0.0525, 0.1009, 0.7428], ["O", 0.5956, 0.4802, 0.9233], ["O", 0.0936, 0.7652, 0.3978], ["La", 0.6947, 0.6361, 0.5408], ["Zr", 0.5388, 0.5868, 0.2607], ["O", 0.3541, 0.3746, 0.469], ["O", 0.599, 0.5118, 0.3974], ["La", 0.0398, 0.119, 0.1955], ["O", 0.7332, 0.2417, 0.0594], ["La", 0.8712, 0.6318, 0.8007], ["La", 0.5461, 0.3361, 0.0773], ["O", 0.0825, 0.6226, 0.8739], ["O", 0.9811, 0.6949, 0.6309], ["Zr", 0.8525, 0.3731, 0.6471], ["La", 0.1687, 0.961, 0.4358], ["O", 0.8839, 0.599, 0.4109], ["La", 0.5415, 0.8103, 0.7839], ["O", 0.1693, 0.2298, 0.3133], ["O", 0.3434, 0.4261, 0.8507], ["O", 0.8615, 0.5108, 0.9869], ["O", 0.8786, 0.2324, 0.2865], ["La", 0.5532, 0.3137, 0.4823], ["O", 0.775, 0.3421, 0.4881], ["O", 0.1923, 0.569, 0.0761], ["La", 0.3758, 0.1406, 0.2751], ["La", 0.5762, 0.9349, 0.5065], ["O", 0.0231, 0.4509, 0.5702], ["O", 0.865, 0.115, 0.8592], ["Zr", 0.012, 0.6163, 0.0498], ["O", 0.4167, 0.5143, 0.1575], ["La", 0.6564, 0.1122, 0.797], ["La", 0.8853, 0.8731, 0.6179], ["O", 0.9547, 0.2245, 0.6129], ["La", 0.1941, 0.4015, 0.19], ["O", 0.5508, 0.2694, 0.2712], ["O", 0.7366, 0.7591, 0.7133], ["La", 0.2777, 0.2296, 0.9294], ["O", 0.7484, 0.022, 0.6221], ["O", 0.7001, 0.3059, 0.7392], ["O", 0.3394, 0.26, 0.1177], ["O", 0.1745, 0.5309, 0.3785], ["Zr", 0.3587, 0.0943, 0.6494], ["La", 0.1452, 0.4628, 0.7602], ["O", 0.519, 0.4747, 0.6405], ["O", 0.463, 0.2326, 0.6638], ["O", 0.7585, 0.8222, 0.452], ["O", 0.1131, 0.2731, 0.8274], ["O", 0.0634, 0.0249, 0.0181], ["La", 0.5702, 0.8617, 0.0952], ["O", 0.0666, 0.7701, 0.1274], ["La", 0.9091, 0.3035, 0.9529], ["La", 0.8237, 0.4311, 0.2992], ["O", 0.7983, 0.9465, 0.1671], ["O", 0.4181, 0.6828, 0.3491], ["O", 0.3793, 0.0216, 0.4811], ["O", 0.5003, 0.244, 0.894], ["O", 0.5104, 0.7422, 0.5902], ["O", 0.5099, 0.0317, 0.1731], ["La", 0.8859, 0.8138, 0.2908], ["La", 0.2316, 0.69, 0.2521], ["O", 0.1054, 0.9277, 0.6159], ["O", 0.5789, 0.7018, 0.9617], ["La", 0.8706, 0.9335, 0.9646], ["La", 0.1633, 0.7806, 0.7385], ["La", 0.6991, 0.1259, 0.2156], ["La", 0.2174, 0.9005, 0.0399], ["O", 0.2634, 0.068, 0.8002], ["La", 0.3836, 0.5756, 0.5218], ["O", 0.4965, 0.9845, 0.6919], ["O", 0.0787, 0.2859, 0.0749], ["O", 0.1998, 0.1476, 0.5809], ["La", 0.1565, 0.3119, 0.4892], ["O", 0.9831, 0.5202, 0.1884], ["O", 0.2162, 0.9947, 0.2208], ["Zr", 0.706, 0.5984, 0.0341], ["O", 0.8474, 0.7213, 0.0102], ["O", 0.2092, 0.6153, 0.6243], ["O", 0.7776, 0.5264, 0.6645], ["O", 0.6413, 0.1092, 0.4184], ["O", 0.3301, 0.7748, 0.8643], ["La", 0.375, 0.6076, 0.9695], ["O", 0.658, 0.704, 0.1882], ["La", 0.8422, 0.1405, 0.4704], ["O", 0.9398, 0.4253, 0.7906], ["O", 0.9787, 0.8615, 0.8111], ["Zr", 0.0453, 0.608, 0.4898], ["O", 0.3641, 0.7767, 0.1099], ["O", 0.6749, 0.4862, 0.1637], ["Zr", 0.5308, 0.3846, 0.7851], ["O", 0.6463, 0.9443, 0.918]]}, "run_times": ["r²SCAN and HSE06 on the channel's crystal in our DFT code (8 atoms): 120 s on 16 vCPUs (Intel Xeon).", "melt, quench and vibrations of the glass with PET-MAD, 6 runs (91 atoms): 1,679 to 1,784 s each on 4 vCPUs (AMD EPYC).", "r²SCAN relaxation of the glass in our DFT code, 6 runs (91 atoms): 136 to 759 s each on 16 vCPUs (AMD EPYC, Intel Xeon).", "levels of the glass in our DFT code, once with HSE06 and twice with dielectric-dependent PBE0, 6 runs (91 atoms): 269 to 463 s each on 16 vCPUs (AMD EPYC, Intel Xeon).", "melt and quench of the insulator on the channel with PET-MAD, 10 runs (208 atoms): 804 to 1,732 s each on 16 vCPUs (AMD EPYC, Intel Xeon).", "r²SCAN relaxation of the stack in our DFT code, 10 runs (208 atoms): 160 to 319 s each on 16 vCPUs (AMD EPYC, Intel Xeon)."]}